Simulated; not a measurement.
{"formula": "K3NaSe2", "space_group": "Ibam", "property": "relaxed structure and formation energy", "method": {"name": "r²SCAN+rVV10", "program": "dft"}, "notes": ["A learned potential took the relaxation's first steps, and DFT finished it. No distortion of lower symmetry was looked for, except any that an order of spins or orbitals brings, so the crystal may be unstable against one.", "The hull is built from a list of measured and predicted phases of these elements, in the same method. Most of those were relaxed by a learned potential and then loosely by DFT, which in a few left the potential's cell as it was.", "A label such as K1 counts that element's sites, in the structure's order.", "The formation energy is relative to bcc K, bcc Na and trigonal Se.", "Our list of phases has no other structure of this formula, so none was compared.", "The gap in r²SCAN+rVV10 is typically 20 to 30% too narrow, by our tests."], "values": {"formation_energy_eV_per_atom": -1.263, "energy_above_hull_meV_per_atom": 41, "cohesive_energy_eV_per_atom": 2.81, "band_gap_eV": 2.52, "gap_is_direct": true, "least_direct_gap_eV": 2.52, "density_g_per_cm3": 2.58, "volume_Å3_per_atom": 31.98, "magnetic_order": "none", "dimensions_of_bonding": 3, "is_polar": false, "nearest_neighbours_Å": {"Na–Se": 2.94, "K–Se": 3.19}, "neighbours": {"K1": "4 Se at 3.19 Å [KSe₄ tetrahedron, angles 101 to 117°]", "K2": "4 Se (1 at 3.23, 1 at 3.32 and 2 at 3.52 Å) [KSe₄, with angles of 86, 107, 118 and 145°]", "Na": "4 Se at 2.94 Å [NaSe₄ tetrahedron, angles 105 to 113°]", "Se": "2 Na at 2.94 Å and 6 K at 3.19 to 3.52 Å"}, "shortest_distances_of_other_pairs_Å": {"K–K": 3.35, "Na–Na": 3.35, "K–Na": 3.64}, "lowest_mixture_of_other_formulas": [{"formula": "K2Se", "space_group": "Fm-3m", "share_of_atoms": 0.5, "formation_energy_eV_per_atom": -1.292, "structure_is_from": "the Materials Project"}, {"formula": "KNaSe", "space_group": "Pnma", "share_of_atoms": 0.5, "formation_energy_eV_per_atom": -1.317, "structure_is_from": "the Materials Project"}], "energy_above_that_mixture_meV_per_atom": 41}, "structure": {"cell": {"a": 7.306, "b": 15.67, "c": 6.704}, "sites": [["K", "4a", 0, 0, 0.25], ["K", "8j", 0.2092, 0.318, 0], ["Na", "4b", 0.5, 0, 0.25], ["Se", "8j", 0.2215, 0.6145, 0]], "relaxed_in": "r²SCAN+rVV10", "before_relaxation": {"source": "a calculated one from the Alexandria database", "space_group": "Ibam", "cell": {"a": 7.665, "b": 15.711, "c": 6.79}, "sites": [["K", "4a", 0, 0, 0.25], ["K", "8j", 0.186, 0.3151, 0], ["Na", "4b", 0.5, 0, 0.25], ["Se", "8j", 0.22, 0.6129, 0]]}}, "notes_on_the_results": {"notes": ["Through its 4 Se, Na shares edges with 2 Na. That count leaves out K.", "No moments survive from a start with parallel spins.", "The band gap is direct, at Γ."], "on_the_method": {"known_error": "On compounds with a large volume per atom in our tests, it missed measured formation enthalpies by 0.06 eV per atom and volumes by 1.7% on average. Its competing phases and elements may have used any of our builds. Put on one zero, their energies agreed within 0.13 meV per atom in nine of ten, but about one magnetic run in fifty ended in another state."}}, "run_times": {"relaxation_and_ground_state": ["The learned potential PET-MAD, first guess at the structure, which DFT may not use (12 atoms): 14 s on 4 vCPUs (AMD EPYC).", "r²SCAN+rVV10 single point, 2 runs (12 atoms): 10 s (32 k-points, spin-polarised) and 17 s (120 k-points) on 4 vCPUs.", "r²SCAN+rVV10 relaxation (12 atoms, 32 k-points, 6 steps): 22 s on 4 vCPUs (Intel Xeon 6975P-C).", "r²SCAN+rVV10 single point with band energies, 2 runs (12 atoms, 32 k-points): 10 s (bands at 4 k-points) and 24 s (bands at 60 k-points) on 4 vCPUs (Intel Xeon).", "Together these used 6.5 vCPU-minutes."]}}